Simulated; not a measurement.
{"formula": "RbTlAs2O6", "space_group": "C2/c", "property": "orbital make-up of the electronic states", "method": {"name": "r²SCAN, with Löwdin's projections of the states", "program": "our DFT code", "known_error": "In our tests on 61 crystals, our DFT code and VASP agreed within 0.05 eV on a centre and 1 point on a share nine times in ten, but another choice of orbitals often changes a share by 10 to 60% of itself, and typically moves a centre by 0.1 eV, or by 0.3 for an early metal's d and 0.7 for a metal's p."}, "notes": ["Our DFT code projects the states on free atoms' orbitals, made orthogonal by Löwdin's method, and our own script averages over energy, so counts and shares are approximate.", "A shell's centre is the mean energy of the middle 80% of its filled states, over all its element's atoms, and its marks are the means around their 10% and 90% points. Its count includes its share of the bonds, so a formally empty shell has one too.", "What a shell has below the lowest energy that is counted, as in the 2s bands of N, O and F, is left out, so its count can be short.", "Energies are from the valence-band top, and states are counted down to −12 eV, or −17 for Rb 4p, Tl 6s and As 4s. A shell may have gaps between its marks, so its centre is a mean and needn't be a level. Weight in a distant band can pull a mark far out, and the centre too.", "The shares of the highest filled and the lowest empty state are means over any states that are degenerate with them. Those within 0.3 eV can differ, since a flatter band nearby can outweigh that state.", "The rest of the states lies in shells that aren't named, such as most elements' outer s, or in no orbital, as between the atoms. Most metals' empty p shells aren't projected on, so their neighbours' counts and shares take in part of that weight.", "These states are calculated without spin–orbit coupling, which would split Rb 4p and Tl 6p.", "The remaining notes are on the crystal's structure and ground state.", "The gap in r²SCAN is typically 20 to 30% too narrow, by our tests."], "values": {"filled_shells": {"Rb 4p": {"electrons_per_atom": 6.0, "centre_eV": -8.67, "lower_mark_eV": -8.9, "upper_mark_eV": -8.3}, "Tl 6s": {"electrons_per_atom": 1.8, "centre_eV": -2.38, "lower_mark_eV": -4.9, "upper_mark_eV": -0.2}, "Tl 6p": {"electrons_per_atom": 0.5, "centre_eV": -3.27, "lower_mark_eV": -7.3, "upper_mark_eV": -1.0}, "As 4s": {"electrons_per_atom": 0.6, "centre_eV": -8.84, "lower_mark_eV": -10.8, "upper_mark_eV": -5.5}, "As 4p": {"electrons_per_atom": 1.3, "centre_eV": -5.03, "lower_mark_eV": -8.7, "upper_mark_eV": -2.1}, "O 2p": {"electrons_per_atom": 4.9, "centre_eV": -2.72, "lower_mark_eV": -6.7, "upper_mark_eV": -1.0}}, "shares_within_0.3_eV_of_the_valence_band_top_percent": {"O 2p": 60, "Tl 6s": 35, "Tl 6p": 2, "As 4p": 1, "the rest": 2}, "shares_within_0.3_eV_of_the_conduction_band_bottom_percent": {"Tl 6p": 27, "O 2p": 27, "As 4s": 20, "As 4p": 2, "Tl 6s": 1, "the rest": 23}, "shares_of_the_highest_filled_state_percent": {"O 2p": 61, "Tl 6s": 35, "Tl 6p": 1, "As 4p": 1, "the rest": 2}, "shares_of_the_lowest_empty_state_percent": {"Tl 6p": 34, "O 2p": 24, "As 4s": 19, "As 4p": 1, "the rest": 21}}, "structure": {"cell": {"a": 11.689, "b": 12.23, "c": 4.991, "beta": 90.97}, "sites": [["Rb", "4e", 0, 0.1881, 0.25], ["Tl", "4e", 0, 0.605, 0.25], ["As", "8f", 0.2323, 0.083, 0.7133], ["O", "8f", 0.1273, 0.405, 0.2609], ["O", "8f", 0.1441, 0.1831, 0.7723], ["O", "8f", 0.1909, 0.0375, 0.3872]], "relaxed_in": "r²SCAN", "starting_structure": "a calculated one from the Alexandria database"}, "ground_state": {"method": "r²SCAN", "program": "our DFT code", "energy_above_hull_meV_per_atom": 25, "magnetic_order": "none"}, "notes_on_the_results": {"notes": ["The highest energy at which Rb 4p holds most of the states is −8.41 eV, with no empty range between that and the next filled states."]}, "run_times": {"this_property": ["Our DFT code, r²SCAN single point with density of states (20 atoms, 45 k-points, 539-point k-mesh for the density of states): 68 s on 16 vCPUs (Intel Xeon)."]}}